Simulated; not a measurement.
{"formula": "Lu3AlO6", "space_group": "R-3", "property": "orbital make-up of the electronic states", "method": {"name": "r²SCAN, with Löwdin's projections of the states", "program": "our DFT code", "known_error": "In our tests on 61 crystals, our DFT code and VASP agreed within 0.05 eV on a centre and 1 point on a share nine times in ten, but another choice of orbitals often changes a share by 10 to 60% of itself, and typically moves a centre by 0.1 eV, or by 0.3 for an early metal's d and 0.7 for a metal's p."}, "notes": ["Our DFT code projects the states on free atoms' orbitals, made orthogonal by Löwdin's method, and our own script averages over energy, so counts and shares are approximate.", "A shell's centre is the mean energy of the middle 80% of its filled states, over all its element's atoms, and its marks are the means around their 10% and 90% points. Its count includes its share of the bonds, so a formally empty shell has one too.", "What a shell has below the lowest energy that is counted, as in the 2s bands of N, O and F, is left out, so its count can be short.", "Energies are from the valence-band top, and states are counted down to −12 eV. A shell may have gaps between its marks, so its centre is a mean and needn't be a level. Weight in a distant band can pull a mark far out, and the centre too.", "The shares of the highest filled and the lowest empty state are means over any states that are degenerate with them. Those within 0.3 eV can differ, since a flatter band nearby can outweigh that state.", "The d shell of Lu is wide enough to take in part of the neighbours' states, so its weight in the filled states can be too high.", "r²SCAN puts Lu's filled 4f levels too high, so their centre is too shallow, and their share of the highest filled states can be too high.", "These states are calculated without spin–orbit coupling, which would split Lu 4f.", "The remaining notes are on the crystal's structure and ground state.", "The gap in r²SCAN is typically 20 to 30% too narrow, by our tests."], "caution": "Some of these results are doubtful; see the notes after them.", "structure": {"cell": {"a": 9.06, "c": 10.428}, "sites": [["Lu", "18f", 0.0418, 0.2679, 0.2034], ["Al", "3a", 0, 0, 0], ["Al", "3b", 0, 0, 0.5], ["O", "18f", 0.0274, 0.1818, 0.8888], ["O", "18f", 0.0272, 0.1975, 0.4028]], "relaxed_in": "r²SCAN", "starting_structure": "a calculated one from the Materials Project"}, "values": {"filled_shells": {"Lu 5d": {"electrons_per_atom": 1.2, "centre_eV": -2.65, "lower_mark_eV": -4.3, "upper_mark_eV": -0.9}, "Lu 4f": {"electrons_per_atom": 14.0, "centre_eV": -1.55, "lower_mark_eV": -2.1, "upper_mark_eV": -1.0}, "Al 3p": {"electrons_per_atom": 0.6, "centre_eV": -3.64, "lower_mark_eV": -4.2, "upper_mark_eV": -2.2}, "O 2p": {"electrons_per_atom": 5.0, "centre_eV": -2.15, "lower_mark_eV": -4.1, "upper_mark_eV": -0.5}}, "shares_within_0.3_eV_of_the_valence_band_top_percent": {"O 2p": 73, "Lu 4f": 23, "Lu 5d": 2, "the rest": 2}, "shares_within_0.3_eV_of_the_conduction_band_bottom_percent": {"Lu 5d": 5, "O 2p": 3, "the rest": 91}, "shares_of_the_highest_filled_state_percent": {"O 2p": 79, "Lu 4f": 19, "Lu 5d": 1, "the rest": 2}, "shares_of_the_lowest_empty_state_percent": {"Lu 5d": 2, "the rest": 97}}, "ground_state": {"method": "r²SCAN", "program": "our DFT code", "energy_above_hull_meV_per_atom": 33, "magnetic_order": "none"}, "notes_on_the_results": {"notes": ["The rest of the states lies in shells that aren't named, such as most elements' outer s, or in no orbital, as between the atoms. At the conduction-band bottom it is so large that the named shells are a poor description. Most metals' empty p shells aren't projected on, so their neighbours' counts and shares take in part of that weight."]}, "run_times": {"this_property": ["Our DFT code, r²SCAN single point with density of states (20 atoms, 4×4×4 k-mesh, 9×9×9 k-mesh for the density of states): 19 s on 16 vCPUs (AMD EPYC)."]}}